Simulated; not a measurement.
{"formula": "LaY2AlC", "space_group": "P4/mmm", "property": "optical response and colour of a metal", "method": {"name": "r²SCAN", "program": "dft", "known_error": "In our tests on 21 metals, its reflectance near 633 nm missed the measured one by 4 percentage points in the median, but by 19 to 28 in copper, TiN and AuAl₂, and in an earlier test by 38 in VN."}, "notes": ["The spectrum is that of independent particles, without local fields or spin–orbit coupling. The free electrons' damping isn't calculated, but taken as 0.1 eV. The transitions between bands are smeared by 0.1 eV, and their lifetimes, which would smooth peaks and dips, are left out.", "A reflectance is a flat surface's at normal incidence, and the colour is that of its mirror reflection in daylight. They and ε are means over polarisations. The film is free-standing and has that mean ε, and the sunlight is AM1.5G. The sphere is far smaller than the wavelength, and a value for a range is a mean over photon energy. The dip is the lowest clear local minimum from 390 to 750 nm, and its place is only rough.", "r²SCAN misplaces the f levels of La, so the transitions from or to them are unreliable."], "caution": "Some of these results are doubtful; see the notes after them.", "structure": {"cell": {"a": 4.933, "c": 5.169}, "sites": [["La", "1a", 0, 0, 0], ["Y", "2e", 0, 0.5, 0.5], ["Al", "1c", 0.5, 0.5, 0], ["C", "1b", 0, 0, 0.5]], "relaxed_in": "r²SCAN", "starting_structure": "a calculated one from the Alexandria database"}, "values": {"unscreened_plasma_energy_of_free_electrons_eV": null, "polarisation_of_plasmon_and_onset": "none, as they are those of the mean ε", "lowest_plasmon_eV": null, "interband_onset_eV": null, "reflectance_percent": {"450 nm": 55, "550 nm": 50, "633 nm": 48, "650 nm": 48}, "permittivity_at_633_nm": {"ε1": 6.1, "ε2": 18}, "dip_in_reflectance": {"wavelength_nm": 400, "reflectance_percent": 43}, "interband_ε2": {"0.5 eV": 27, "0.75 eV": 21, "1 eV": 17, "1.25 eV": 17, "1.5 eV": 20, "2 eV": 18, "3 eV": 9.2, "5 eV": 5.9}, "colour_CIELAB": {"L*": 76, "a*": -1, "b*": -4, "C*": 4}, "sunlight_absorbed_by_an_opaque_piece_percent": 51, "daylight_through_a_10_nm_film_percent": 24, "width_of_hyperbolic_range_eV": 0.0, "absorption_of_a_small_sphere_in_water_um2_per_um3": {"400 to 700 nm": 16, "700 to 1350 nm": 4.6}, "mean_interband_ε2_from_800_to_2500_nm": 19}, "ground_state": {"method": "r²SCAN", "program": "dft", "energy_above_hull_meV_per_atom": 56, "magnetic_order": "none"}, "notes_on_the_results": {"notes": ["In this method it is a semimetal, whose few free carriers depend on how the Fermi level is smeared. Their plasma energy comes out about 1.2 eV (1.2 across c and 1.3 along c), which is too rough to count as a value, and the plasmon gets none either.", "Up to 8 eV, the mean ε₂ of the transitions between bands has local peaks of 22 at 1.6 eV, 8.8 at 4.6 eV and 5.0 at 6.6 eV. It is already over 1 at 0.3 eV, the lowest energy that is looked at, so no onset is given.", "At 633 nm, depending on the polarisation, it reflects 45% across c and 53% along c, a contrast of 8 points.", "Between 0.5 and 5 eV, a small sphere of it in water absorbs with its most prominent peak at 3.69 eV, where its cross-section for each volume is 57 μm² per μm³ and ε is −1.9 + 6.4i for the polarisation that absorbs most. By 5 eV that cross-section has risen further, to 84. The sphere's plasmon needs ε₁ near −3.5 and a small ε₂.", "From 2.25 eV to 2.65 eV, ε₁ is negative for one polarisation and positive for another, and that is the widest of several such stretches. But to count as hyperbolic it has to be larger in size than ε₂ in both, and no such range is 0.05 eV wide. Within that stretch it comes nearest at 2.38 eV, where ε is 4.6 + 17i across c and −5.4 + 20i along c."]}, "run_times": {"this_property": ["r²SCAN single point with independent-particle optics (5 atoms, 490 k-points, 245-point k-mesh for the optics, 79 bands, k·p interpolation between the k-points): 36 s on 4 vCPUs (AMD EPYC)."]}}